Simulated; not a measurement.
{"step": "Ir(CH3C(O)CC(CH3)O)(C2H4)2* → Ir(C2H4)2* + CH3C(O)CC(CH3)O*", "face": "Ir(211)", "about": "Part of a network of reactions for the thermal atomic layer deposition of Ir on itself. The slab was cut from the crystal at rev-vdW-DF2's lattice (a = 3.859 Å), and is 8.5 Å thick, with its lowest 50% of atoms held. It has (111) terraces three atoms wide, between (100) steps. In rev-vdW-DF2's tests of this slab with Cl, CO and an adatom, a finer k-mesh than the energies' moved an energy of adsorption by up to 0.008 eV (0.4%), a wider cell (where the site was the same) by 0.009 eV (0.5%), and more held layers by 0.02 eV (1.2%), where the percentages are of those energies' mean size.", "method": "Plane-wave PAW DFT in our DFT code. rev-vdW-DF2 made the structures and vibrations, from starts that learned potentials proposed, and r²SCAN+rVV10, optB88-vdW and RPBE are single points on those structures. optB88-vdW is close kin to rev-vdW-DF2, so their agreement shows little, and RPBE has no dispersion, so it binds large fragments too weakly. A star marks what is adsorbed. Each fragment is alone in its cell on a clean face, where a film that grows is crowded and rough. Energies are electronic, with no zero-point energy unless they say so. The slab is Ir120, with its lowest 60 atoms held, in a cell of 1.82 nm² by 25 Å, with a dipole correction. Its k-mesh is 2×2 shifted for structures and 2×2 shifted for energies, which are extrapolated from a Gaussian smearing of 0.2 eV. Each energy had a search for lower electronic states. rev-vdW-DF2's also tested for a magnet, and the other methods have spin only where it found one. Wavenumbers are with the slab held still, so by the reduced mass the stretch of a bond to one of its atoms is too low, by up to about half where that atom is much the lighter. Reactants and products are each at their lowest found, and apart, from runs that aren't among those timed here. Atoms count as bonded within 1.22 times the sum of their covalent radii plus 0.1 Å, and hollows of different stacking aren't told apart.", "search": "The learned potential PET-MAD began 32 scans, and refined the lowest, which it also tried at 24 other places. Another learned potential climbed from 32 copies of the lowest tops. DFT tried 2 of the lowest paths, and a lower one may exist. Moves between sites and conformers are taken to be faster than the step. One calculator jumped between all these structures, which is the likely cause of any warning on its trajectory's energy.", "known_errors": ["Against 15 barriers of small molecules on Ru, Rh, Ir and NiAl, derived from measurements (three are those of functionals that match molecular beams, one of them RPBE), the mean absolute error was 0.41 eV (46% of the mean size) in rev-vdW-DF2, 0.50 (55%) in r²SCAN+rVV10, 0.35 (39%) in optB88-vdW and 0.16 (18%) in RPBE. On average rev-vdW-DF2 put the 7 from the gas 0.56 eV (77%) too low, the 5 splittings on the surface 0.29 eV (31%) too low and the 3 recombinations 0.28 eV (22%) too high. In rev-vdW-DF2, 29 differences between them of over 0.2 eV (0.87 on average) were 58% off, and 86% had the right sign. So rev-vdW-DF2 missed our pass mark (0.2 eV and 25%, with differences under 50% off and 85% right in sign). RPBE met it. Trends between faces are barely tested. No measured case had a halogen, a precursor or a large ligand, or was on Mo or a silicide.", "In all 26 whole reactions that were checked against tabulated enthalpies (of metal halides, carbonyls and RuO₄), all four methods put the way from the gaseous precursor to the film too far uphill, by a mean 1.6 to 1.9 eV a molecule (47% to 57% of the mean size). Their spread doesn't show this error, and how it's shared among the steps is unknown.", "A random 162 steps were searched again on PET-MAD alone, about three times as hard and from another seed. In rev-vdW-DF2 its top was over 0.1 eV lower (about 14% of a typical barrier) in 24, and that much higher in 11. Only 10 of the lower ones were converged saddles that lead to the products, and those were at most 0.5 eV lower.", "As a test of the program alone, VASP made r²SCAN+rVV10 single points on the same structures for 1099 steps of smaller fragments without spin. Its barriers differed from our DFT code's by a mean 0.004 eV (0.6% of their mean size), and by at most 0.03."], "outcome": "The top is a saddle that was converged on DFT's forces, with a negative curvature along its mode. DFT relaxations from its two sides gave the structures before and after it. Those could stop at 0.05 eV/Å, so either may be a shelf and no true minimum.", "top_above_the_reactants_eV": {"rev-vdW-DF2": 0.28, "r²SCAN+rVV10": 0.27, "optB88-vdW": 0.24, "RPBE": 0.15, "range": "0.13 eV, 55% of their mean size (0.04 eV without RPBE)"}, "reaction_energy_eV": {"rev-vdW-DF2": -0.95, "r²SCAN+rVV10": -0.96, "optB88-vdW": -0.99, "RPBE": -1.57, "range": "0.62 eV, 55% of their mean size (0.04 eV without RPBE)", "signs": "agree"}, "rates": {"about": "By transition-state theory, at kT/h over the highest in free energy of the top and the two sides, with no tunnelling, diffusion or count of equivalent paths. Where two fragments meet, a constant is per site, and is to be multiplied by both coverages. The adsorbate's atoms vibrate harmonically on a rigid slab, with imaginary modes and those under 50 cm⁻¹ raised to that, which understates the entropy of what is loosely bound.", "°C": [200, 300, 400], "forward": {"rev-vdW-DF2_zero_point_change_to_the_top_eV": -0.04, "rev-vdW-DF2_prefactor_over_the_top_at_300_°C_per_s": "1.2e+13", "log10_rate_constant_per_s": {"rev-vdW-DF2": [10.4, 10.9, 11.3], "r²SCAN+rVV10": [10.5, 11.0, 11.4], "optB88-vdW": [10.9, 11.3, 11.6], "RPBE": [11.8, 12.1, 12.3], "range": [1.4, 1.2, 1.0], "range_without_RPBE": [0.5, 0.4, 0.3]}}, "backward": {"rev-vdW-DF2_zero_point_change_to_the_top_eV": -0.06, "rev-vdW-DF2_prefactor_over_the_top_at_300_°C_per_s": "6.6e+11", "log10_rate_constant_per_s": {"rev-vdW-DF2": [-0.7, 1.5, 3.1], "r²SCAN+rVV10": [-0.7, 1.5, 3.0], "optB88-vdW": [-0.6, 1.6, 3.1], "RPBE": [-5.9, -2.8, -0.6], "range": [5.3, 4.4, 3.7], "range_without_RPBE": [0.1, 0.1, 0.1]}}}, "in_rev-vdW-DF2": {"apart": {"Ir(CH3C(O)CC(CH3)O)(C2H4)2*": "Ir to 5 Ir; C to 2 Ir (×2); H to 1 Ir; C to 1 Ir; O to 1 Ir", "Ir(C2H4)2*": "Ir to 5 Ir; C to 2 Ir; H to 1 Ir", "CH3C(O)CC(CH3)O*": "O to 1 Ir (×2); C to 1 Ir"}, "along_the_path": {"before": {"eV_against_the_top_on_the_structures_mesh": -0.28, "parting_Ir1–O19_Å": 2.13, "bonded": "Ir to 5 Ir; C to 2 Ir (×2); H to 1 Ir; C to 1 Ir; O to 1 Ir"}, "top": {"eV_against_the_top_on_the_structures_mesh": 0.0, "parting_Ir1–O19_Å": 2.72, "bonded": "Ir to 5 Ir; C to 2 Ir (×2); H to 1 Ir; C to 1 Ir; O to 1 Ir"}, "after": {"eV_against_the_top_on_the_structures_mesh": -0.34, "parting_Ir1–O19_Å": 3.49, "bonded": "Ir to 5 Ir; C to 2 Ir (×2); H to 1 Ir; C to 1 Ir; O to 1 Ir (×2)"}}, "at_the_top": {"bonds_to_the_slab_Å": {"Ir1–Ir(s)": [2.65, 2.65, 2.7, 2.7, 2.74], "C5–Ir(s)": [2.11, 2.48], "H7–Ir(s)": [1.93], "C11–Ir(s)": [2.13], "C20–Ir(s)": [2.13, 2.19], "O26–Ir(s)": [2.03]}, "own_bonds_Å": {"Ir1–C2": 2.15, "C2–C5": 1.5, "C5–H7": 1.18, "Ir1–C8": 2.12, "C8–C11": 1.49, "C14–C18": 1.51, "C18–O19": 1.25, "C18–C20": 1.48, "C20–C21": 1.45, "C21–C22": 1.5, "C21–O26": 1.28}, "bader_charge_e": -0.66, "bader_charges_e": {"Ir1": 0.28, "C2": -0.09, "C5": -0.19, "C8": -0.11, "C11": -0.12, "C14": -0.0, "C18": 0.85, "O19": -1.09, "C20": -0.26, "C21": 0.76, "C22": 0.01, "O26": -1.04}, "work_function_eV": {"clean": 5.53, "with_it": 4.49}, "d_band_centre_of_the_bonded_atoms_when_clean_eV": -2.04, "largest_move_of_a_slab_atom_Å": 0.29, "wavenumbers_cm-1": "135i 61 84 93 96 99 101 126 130 157 164 175 190 199 208 224 231 259 275 313 388 437 446 479 498 505 511 551 582 588 607 625 709 738 805 912 933 941 957 967 977 987 994 998 1010 1031 1053 1119 1163 1184 1194 1274 1327 1336 1342 1360 1376 1379 1384 1406 1417 1431 1436 1485 2136 2898 2910 2920 2937 2950 2961 2981 2985 2995 3010 3015 3047 3051", "structure_Å": "Ir1 0.00 0.00 0.92; C2 0.30 -1.83 2.00; H3 0.43 -1.56 3.06; H4 1.23 -2.25 1.59; C5 -0.90 -2.70 1.76; H6 -1.68 -2.65 2.54; H7 -0.59 -3.84 1.76; C8 -1.12 0.52 2.64; H9 -1.48 -0.37 3.17; H10 -0.34 1.03 3.23; C11 -2.22 1.41 2.17; H12 -2.00 2.48 2.30; H13 -3.22 1.17 2.56; C14 2.54 3.29 3.11; H15 3.61 3.20 3.32; H16 1.96 3.12 4.03; H17 2.32 4.31 2.78; C18 2.06 2.34 2.04; O19 0.88 2.47 1.64; C20 2.95 1.30 1.48; C21 3.58 0.40 2.41; C22 3.25 0.34 3.87; H23 3.83 1.09 4.43; H24 3.52 -0.65 4.26; H25 2.18 0.53 4.06; O26 4.43 -0.47 2.01; Ir(s) -0.08 1.38 -1.40; Ir(s) 0.51 -1.30 -1.39; Ir(s) 2.34 0.43 -0.43; Ir(s) -2.33 0.96 0.10; Ir(s) -1.75 -1.80 0.06; Ir(s) -1.20 -4.45 0.03; Ir(s) 4.21 2.26 0.05; Ir(s) 4.84 -0.47 0.02"}}, "notes": ["Whatever has over nine atoms other than H is in a wider cell than the rest. Each energy is taken against its own cell's clean slab."], "run_times": ["a search for a fragment's poses with the learned potential PET-MAD (146 atoms): 2,328 s on 16 vCPUs (Intel Xeon).", "a search for a step's saddles with the learned potential PET-MAD (146 atoms): 1,971 s on 16 vCPUs (AMD EPYC).", "rev-vdW-DF2 search for a saddle and its ends in our DFT code, with the learned potential PET-MAD choosing the steps (146 atoms): 2,157 s on 16 vCPUs (AMD EPYC).", "rev-vdW-DF2 relaxation of a slab in our DFT code (120 atoms): 117 s on 16 vCPUs (AMD EPYC).", "rev-vdW-DF2 single point on a slab in our DFT code, with a search for lower electronic states, 3 runs (120 to 146 atoms): 74 to 1,432 s each on 16 vCPUs (AMD EPYC, Intel Xeon).", "r²SCAN+rVV10 single point on a slab in our DFT code, with a search for lower electronic states, 2 runs (120 to 146 atoms): 294 to 302 s each on 16 vCPUs (AMD EPYC).", "optB88-vdW single point on a slab in our DFT code, with a search for lower electronic states, 2 runs (120 to 146 atoms): 106 to 396 s each on 16 vCPUs (AMD EPYC, Intel Xeon).", "RPBE single point on a slab in our DFT code, with a search for lower electronic states, 2 runs (120 to 146 atoms): 81 to 328 s each on 16 vCPUs (AMD EPYC, Intel Xeon).", "searches for saddles and their ends with a learned potential, and not DFT (146 atoms): 42 s on one shared H100.", "rev-vdW-DF2 force constants of an adsorbate by finite differences in our DFT code, 5 runs (146 atoms): 1,223 to 4,802 s each on 16 vCPUs (AMD EPYC, Intel Xeon)."]}